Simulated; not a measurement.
{"formula": "Ag2HgSiTe4", "space_group": "I-42m", "property": "electronic permittivity and Born charges", "method": {"name": "HSE06 perturbation theory, with the ions held, on the structure from r²SCAN+rVV10", "program": "dft", "known_error": "In our tests of HSE06 on 19 crystals without moments, the electronic permittivity was typically 2% from the measured one, and at worst 35% too low."}, "notes": ["The structure's stability wasn't tested in HSE06.", "The remaining notes are on the crystal's structure and ground state.", "r²SCAN+rVV10 puts Cu's and Ag's filled d levels too high, so such a compound's gap is typically 0.6 to 1.1 eV too narrow, and can close.", "With spin–orbit coupling a gap in r²SCAN+rVV10 is usually too narrow, so it needn't be nearer the real one than the gap without."], "caution": "Some of these results are doubtful; see the notes after them.", "values": {"electronic_permittivity": null, "refractive_index": null, "principal_refractive_indices": null, "birefringence": null, "reflectance_below_the_gap": null, "electronic_polarisability_Å3_per_formula_unit": null, "electronic_permittivity_tensor": null, "born_charges_e": null}, "structure": {"cell": {"a": 6.278, "c": 12.58}, "sites": [["Ag", "4d", 0, 0.5, 0.25], ["Hg", "2a", 0, 0, 0], ["Si", "2b", 0, 0, 0.5], ["Te", "8i", 0.2271, 0.2271, 0.378]], "relaxed_in": "r²SCAN+rVV10", "starting_structure": "a calculated one, made by putting other elements into a structure from the Materials Project or the Crystallography Open Database and relaxing it with the learned potential PET-OMat"}, "ground_state": {"method": "r²SCAN+rVV10", "program": "dft", "energy_above_hull_meV_per_atom": 15, "magnetic_order": "none"}, "notes_on_the_results": {"notes": ["The numbers that follow are only as calculated, and are too unsure to count as results. The response to a field didn't converge with the k-points of our usual mesh, and no finer one was run.", "Electronic permittivity ε∞, with the ions held: 9.01 in the plane of a and b and 8.42 along c, with a mean of 8.82. Well below the gap and above the vibrations, the mean gives a refractive index of 2.969, and the birefringence is 0.100, with the lower index for a field along c.", "Born charges in e, as means over directions: Ag +1.14, Hg +2.98 (principal values +2.04, +3.45 and +3.45), Si +2.24 (principal values +1.76, +2.47 and +2.47), Te −1.87 (principal values −2.95, −1.56 and −1.11).", "Where the gap without exact exchange is narrow or closed, as it is here, HSE06's electronic permittivity can be far off.", "Spin–orbit coupling closes the gap in r²SCAN+rVV10, so these values, which leave it out, may be far off."]}, "run_times": {"this_property": ["HSE06 single point (8 atoms, 32 k-points): 12 s on 16 vCPUs (AMD EPYC).", "HSE06 DFPT permittivity and Born charges with their ground state (8 atoms, 32 k-points): 10 min on 16 vCPUs (AMD EPYC).", "Together these used 2.8 vCPU-hours."]}}